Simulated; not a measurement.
{"formula": "Ta4VMo3", "space_group": "Pmmm", "property": "plasma frequency and Fermi velocity", "method": {"name": "r²SCAN", "program": "The DFT code and BoltzTraP2 26.3.1", "known_error": "In our tests on 28 metals, its plasma frequencies missed the measured ones by 13% in the median and were mostly too high, most of all in the magnets Fe and FeSn, at 1.7 and 2.6 times the measured."}, "notes": ["BoltzTraP2 interpolated the bands from 2363 irreducible k-points. The sums over the Fermi surface are at 300 K, without spin–orbit coupling. The plasma frequency is Drude's, unscreened. All electrons are taken to have one mean free path λ, which isn't calculated. Correlations that make electrons heavier are left out.", "These are the figures of the magnetic order that is given, and can change much with that order.", "The remaining notes are on the crystal's structure and ground state.", "A non-collinear magnetic order, of which none was calculated, may be lower.", "r²SCAN can give a metal moments that are too large, or that the real one lacks, and can choose the wrong order."], "structure": {"cell": {"a": 3.215, "b": 4.534, "c": 9.091}, "sites": [["Ta", "1a", 0, 0, 0], ["Ta", "1c", 0, 0, 0.5], ["Ta", "2r", 0, 0.5, 0.2514], ["V", "1f", 0.5, 0.5, 0], ["Mo", "1h", 0.5, 0.5, 0.5], ["Mo", "2s", 0.5, 0, 0.2455]], "relaxed_in": "r²SCAN", "starting_structure": "a calculated one from the Alexandria database"}, "values": {"plasma_frequency_eV": 4.92, "rms_fermi_velocity_1e5_m_per_s": 4.34, "resistivity_times_mean_free_path_1e-16_ohm_m2": 9.99, "lowest_plasma_frequency_eV": 3.91, "highest_plasma_frequency_eV": 5.99, "resistivity_times_mean_free_path_along_best_axis_1e-16_ohm_m2": 7.26, "resistivity_times_mean_free_path_along_worst_axis_1e-16_ohm_m2": 14.5}, "ground_state": {"method": "r²SCAN", "program": "dft", "energy_above_hull_meV_per_atom": 29, "magnetic_order": "antiferromagnetic"}, "notes_on_the_results": {"notes": ["The plasma frequency is 5.99 eV along a, 4.64 along b and 3.91 along c, with a root mean square of 4.92. On their own k-mesh, these sums have 0.81 states per eV and atom at the Fermi level.", "The resistivity times λ is 7.26 × 10⁻¹⁶ Ω m² along a, 10.7 along b and 14.5 along c, with a harmonic mean of 9.99."]}, "run_times": {"this_property": ["r²SCAN single point with band energies, 16 runs (16 atoms, 320 k-points, spin-polarised): from 44 s (bands at 60 k-points) to 87 s (bands at 320 k-points) on 16 vCPUs (AMD EPYC), summing to 17 min.", "BoltzTraP2, band interpolation and Boltzmann transport, 5 runs (16 atoms, 32 bands): from 6 s (150 irreducible k-points) to 40 s (2,363 irreducible k-points) on 4 vCPUs (AMD EPYC), summing to 75 s.", "Together these used 4.7 vCPU-hours."]}}